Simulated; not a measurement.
{"formula": "Hf3Mn2Ru", "space_group": "Cmmm", "property": "magnetocrystalline anisotropy and orbital moments", "method": {"name": "r²SCAN with spin–orbit coupling, in the projected form, by second variation, summed by tetrahedra", "program": "dft", "known_error": "On 20 ferromagnetic metals in our tests, given their measured structures and orders, it had the measured easy direction for 16 and the anisotropy constant within a factor of two for 10, but another order can reverse its sign. r²SCAN has no unique form for spins that can tilt. On 60 random magnets with small cells, in the DFT code but with smearing, older PAW data and coarser k-meshes, the spin–orbit part in its multicollinear form, which we trust less, differed from the projected form's by a median of 21%, and had the other sign for 6. In the projected form, second variation came within 10% of self-consistent runs for 56 of the 58 of those that had both."}, "notes": ["The anisotropy field is 2K/M, the magnetic hardness is √(K/μ₀M²), and the bound on the energy product is for a coercivity as large as that field.", "With so heavy an element, second variation can be a third off a self-consistent result.", "An element's sites are numbered as they come in the structure.", "The remaining notes are on the crystal's structure and ground state.", "r²SCAN can give a metal moments that are too large, or that the real one lacks, and can choose the wrong order."], "structure": {"cell": {"a": 6.462, "b": 19.122, "c": 3.214}, "sites": [["Hf", "4g", 0.2318, 0, 0], ["Hf", "8p", 0.2435, 0.1655, 0], ["Mn", "4j", 0, 0.0847, 0.5], ["Mn", "4j", 0, 0.4236, 0.5], ["Ru", "4j", 0, 0.2516, 0.5]], "relaxed_in": "r²SCAN", "starting_structure": "a calculated one from the Alexandria database"}, "values": {"anisotropy_constant_MJ_per_m3": 0.3, "anisotropy_energy_meV_per_magnetic_atom": 0.18, "easy_axis": "c", "hard_axis": "b", "direction_is_clear_of_the_k_point_error": true, "anisotropy_field_T": 3.1, "magnetic_hardness_parameter": 2.52, "bound_on_the_energy_product_kJ_per_m3": 12, "spin_magnetisation_T": 0.24, "orbital_moments_μB": {"spins along c": {"Hf1": -0.032, "Hf2": -0.023, "Mn2": -0.04, "Mn1": 0.009, "Ru": -0.002}, "spins along a": {"Hf1": -0.032, "Hf2": -0.022, "Mn2": -0.042, "Mn1": 0.008, "Ru": -0.002}}}, "ground_state": {"method": "r²SCAN", "program": "dft", "energy_above_hull_meV_per_atom": 88, "magnetic_order": "ferromagnetic"}, "notes_on_the_results": {"notes": ["Spin–orbit coupling is added to the collinear state by second variation. In r²SCAN the spin moments within atomic spheres are Hf1 −0.23, Hf2 −0.13, Mn2 2.98, Mn1 0.12 μB.", "The easiest direction is c. Spins along a cost 0.184 meV per magnetic atom more, and along b, the hardest, 1.746. The barrier between the first two is K = 0.296 MJ/m³, to within about 0.076 from the k-points and how they are summed.", "In meV per magnetic atom, the energy along a less that along c is made of +0.155 from spin–orbit coupling in second variation with smearing, −0.011 from removing the smearing and +0.040 from the dipolar fields between the atoms (without a sample's shape). Half the change in each element's spin–orbit energy is Hf +0.039, Mn +0.119, Ru +0.027. That splits what two elements cause together equally between them, and would add up to the first part if second order were exact.", "Orbital moments are means over a site's atoms, projected on orthogonalised (Löwdin) atomic orbitals, in second variation, and positive where parallel to the atom's spin.", "The dipolar part is summed over the spin density of the run without spin–orbit coupling. It leaves out each atom's field on itself, taking an atom to be all the points that lie nearest to it. With touching spheres as the atoms, it would be +0.037 meV per magnetic atom, in place of +0.040.", "In its projected form, r²SCAN sees the spin density only along the direction that is being tested, so a tilt of the spins away from that direction has no exchange field.", "The finest k-mesh has 2,048 points. The directions' energies are summed on it by tetrahedra, which have no smearing but converge more slowly with the k-mesh. The density, the spin and orbital moments and the elements' shares have a Gaussian smearing of 0.1 eV. The PAW data and the cutoff, of 528 eV, are the defaults of the DFT code.", "The anisotropy is for 0 K, and includes the dipolar energy. We haven't tested the orbital moments against measurements. The anisotropy belongs to the distorted crystal, and can be quite different in space group P4/mmm, with which the relaxation began.", "The remaining notes are on the crystal's structure and ground state.", "The crystal's relaxation began in space group P4/mmm with 6 atoms in the primitive cell, and didn't keep that symmetry."]}, "run_times": {"this_property": ["r²SCAN single point (12 atoms, 256 k-points, spin-polarised): 53 s on 8 vCPUs (Intel Xeon).", "NumPy and SciPy, dipolar sum over the spin density: 6 s on 8 vCPUs (Intel Xeon).", "r²SCAN single point with force-theorem magnetic anisotropy, continued from the converged state, 2 runs (12 atoms, 256 k-points, spin-polarised): 2.0 min and 7.9 min (2,048-point k-mesh for the non-self-consistent bands) on 8 vCPUs (Intel Xeon).", "Together these used 87 vCPU-minutes."]}}